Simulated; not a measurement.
{"formula": "Rb2HgGeO4", "space_group": "I-4", "property": "refractive index and optical absorption", "method": {"name": "r²SCAN by independent particles, moved to HSE06's gap, without excitons, local fields, phonons or spin–orbit coupling", "program": "dft", "known_error": "In our tests on 54 crystals with direct gaps over 1.2 eV, it missed the refractive index measured below the gap by 3% on average, while Abbe numbers were about a quarter too high, and absorption near the edge was often only half the measured."}, "notes": ["If p, d or f levels of Hg form a band edge, spin–orbit coupling mixes them, which can brighten a weak or forbidden transition, though not one that parity forbids, and can shrink the spread between polarisations.", "The onsets share the error of HSE06's gap. In our tests on 31 oxides and halides of Zn, Cd, Ga, In, Ge, Sn or Sb, HSE06's gap was nearly always narrower than the measured one, by 0.55 eV on average.", "The remaining notes are on the crystal's structure and ground state.", "The gap in r²SCAN is typically 20 to 30% too narrow, by our tests."], "values": {"refractive_index_at_long_wavelengths": 1.84, "electronic_permittivity": 3.4, "refractive_index_at_589_nm": 1.91, "refractive_index_at_589_nm_by_polarisation": {"across c": 1.93, "along c": 1.86}, "birefringence_at_long_wavelengths": 0.072, "birefringence_at_589_nm": 0.069, "abbe_number": 15, "onset_of_direct_absorption_at_1_per_μm_eV": 3.05, "onset_above_band_gap_eV": 0.05, "onset_of_direct_absorption_at_10_per_μm_eV": 3.85, "direct_absorption_at_589_nm_per_μm": 0, "efficiency_of_an_ideal_solar_cell_0.5_μm_thick_by_direct_absorption_percent": 3.8}, "structure": {"cell": {"a": 6.197, "c": 7.517}, "sites": [["Rb", "2a", 0, 0, 0], ["Rb", "2c", 0, 0.5, 0.25], ["Hg", "2b", 0, 0, 0.5], ["Ge", "2d", 0, 0.5, 0.75], ["O", "8g", 0.1348, 0.3006, 0.6236]], "relaxed_in": "r²SCAN", "starting_structure": "a calculated one from the Alexandria database"}, "ground_state": {"method": "r²SCAN", "program": "dft", "energy_above_hull_meV_per_atom": 24, "magnetic_order": "none"}, "notes_on_the_results": {"notes": ["Every transition is moved up by 0.97 eV, which makes the least direct gap 3.01 eV, as in HSE06. That is also its band gap, to within 0.02 eV.", "The transition across r²SCAN's least direct gap, at Γ, is weak: its Kane energy 2|p|²/m is 0.85 eV, as a mean over polarisations (0.00 across c and 2.5 along c). The first transition at that point whose mean Kane energy is 1 eV or more lies 0.41 eV higher.", "Some polarisation reaches 1 per μm at 3.01 eV, and at 3.42 eV all of them do, a spread of 0.41 eV. By axis, it is first reached at 3.42 eV across c and 3.01 eV along c.", "Up to 10 eV, the mean ε₂, smoothed by 0.1 eV, has peaks of 3.3 at 5.0 eV and 2.7 at 7.8 eV.", "Sunlight (AM1.5G) offers 1.9 mA/cm² above the band gap of 3.00 eV, of which a film 500 nm thick on a mirror, with no reflection at its front, absorbs 1.5. With only the radiative loss of a perfect absorber with that gap, a film's efficiency would be 3.8%."]}, "run_times": {"this_property": ["HSE06 single point with band energies (8 atoms, 4×4×4 k-mesh, bands at 2 k-points): 14 s on 16 vCPUs (Intel Xeon).", "r²SCAN single point with independent-particle optics (8 atoms, 5×5×5 k-mesh, 68 bands, k·p interpolation between the k-points): 38 s on 4 vCPUs (Intel Xeon).", "r²SCAN single point with independent-particle optics (8 atoms, 5×5×5 k-mesh, 1 k-point for the optics, 13 empty bands): 13 s on 4 vCPUs (Intel Xeon).", "Together these used 7.1 vCPU-minutes."]}}